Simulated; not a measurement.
{"guest": "As", "face": "γ-TiAl(110)", "about": "As in place of Ti, from the face inwards. That bears on whether it gathers at the face of a growing film of TiAl, or is buried in it. The face was cut from the crystal with a = 2.81, c = 4.06 Å, with Al outermost. Its indices are those of the usual four-atom cell, whose a is √2 times that one. In r²SCAN+rVV10 a thinner clean slab has a lower magnetic state, which isn't used.", "method": "Plane-wave PAW DFT in VASP 6.6.1, with its usual datasets at 450 eV. rev-vdW-DF2 made the structures, from the proposals of the learned potential PET-MAD. RPBE, BEEF-vdW and r²SCAN+rVV10 are single points on those, with all lengths scaled to each one's own lattice. The face is an ideal one, in a small cell with no other defect, and energies are electronic unless they say otherwise. The slab is Al30Ti24, 11.2 Å thick with its lowest 18 atoms held, in a cell of 0.68 nm² by 24.7 Å. Its k-mesh is 3×3 for structures and 4×4 shifted for energies, which are extrapolated from a Gaussian smearing of 0.2 eV, and have a dipole correction. The slab's runs have no spin, and each state was tested for a magnet from one start in rev-vdW-DF2. Against rev-vdW-DF2's, lengths are +1.2% in RPBE, +0.4% in BEEF-vdW, +0.0% in r²SCAN+rVV10. The guest is counted from AsH3 less 3/2 H2, in the gas, and the atom that it replaces from solid Ti, which needn't be in equilibrium with this compound.", "search": "One Ti atom was replaced in each of 2 of its planes. At each site, PET-MAD relaxed 32 starts up to 1.5 Å off the site, and DFT the lowest one or two that stayed within 2.4 Å of it and left the other atoms on theirs. Any structure in which whole planes of the film had slid was set aside, even if lower, since these values are for the unfaulted film. The guest may be lower between the atoms, on top of the face, or where a neighbour has filled the site, none of which is sought here, and nor is any barrier.", "known_errors": ["Our check against measurements, mostly quoted ones, had only lone atoms in pure metals, with no halogen and only two on a lattice site. It added the interstitials' zero-point energies. For the deepest H's energy against the enthalpy of solution in the bulk, in 14 cases (H), rev-vdW-DF2 was off by a mean 0.11 eV (24% of their mean size), and by 21% in the changes between them, which met our mark. The first figure is 42% in RPBE, 52% in BEEF-vdW and 23% in r²SCAN+rVV10. For the face's state against the deepest, beside the enthalpy of segregation, in 15 cases (C, S, Si and H), rev-vdW-DF2 was off by a mean 0.29 eV (23% of their mean size), and by 56% in the changes between them, which missed our mark. The first figure is 25% in RPBE, 25% in BEEF-vdW and 30% in r²SCAN+rVV10. Those on a lattice site were off by 0.70 eV (50%) and 0.75 eV (79%), against measurements that we had marked beforehand as weak.", "In random samples, the differences between a case's states and tops moved by a mean 0.01 eV (1% of their mean size) and at most 0.10 eV, in 174 cases, with two more k-points each way in rev-vdW-DF2. Lone atoms' formation energies then moved by a mean 0.01 eV (1% of their mean size) and at most 0.14 eV, in 171 cases. The Bader charges' grid wasn't tested.", "Our DFT code, a second code with its own datasets, differed on the energies between states and tops by a mean 0.02 eV (1% of their mean size) and at most 0.14 eV, in 122 cases, and in r²SCAN+rVV10 by a mean 0.02 eV (1% of their mean size) and at most 0.15 eV, in 122 cases. It didn't repeat the formation energies.", "On lattice sites, a larger slab moved those differences in rev-vdW-DF2 by a mean 0.11 eV (13% of their mean size) and at most 0.53 eV, in 18 cases, and the formation energies by a mean 0.09 eV (5% of their mean size) and at most 0.59 eV, in 20 cases.", "Between the atoms, a larger slab moved those differences in rev-vdW-DF2 by a mean 0.08 eV (4% of their mean size) and at most 0.37 eV, in 9 cases, and the formation energies by a mean 0.05 eV (4% of their mean size) and at most 0.20 eV, in 9 cases.", "With three times the starts, on the same potential, 1 of 119 states and 1 of 15 tops were new or over 0.05 eV lower."], "sites": [{"site_under_the_outermost_atoms_Å": 1.3, "the_guest_lies": "in the site", "formation_energy_eV": {"rev-vdW-DF2": -1.25, "RPBE": -0.66, "BEEF-vdW": -0.98, "r²SCAN+rVV10": -0.93, "range": "0.59 eV, 62% of their mean size", "signs": "agree"}, "energy_over_that_at_4.2_Å_eV": {"rev-vdW-DF2": -0.49, "RPBE": -0.44, "BEEF-vdW": -0.5, "r²SCAN+rVV10": -0.42, "range": "0.08 eV, 17% of their mean size", "signs": "agree"}, "in_rev-vdW-DF2": {"move_off_the_site_Å": 0.31, "height_over_the_clean_face's_outermost_atoms_Å": -1.0, "nearest_neighbours_Å": {"Ti": [2.64, 2.64, 2.96], "Al": [2.77, 2.77, 2.8, 2.8, 3.07, 3.07, 3.07, 3.07]}, "bader_charge_e": -1.41, "largest_move_of_a_film_atom_Å": 0.2, "it_and_its_neighbours_Å": "As 0.00 0.00 -1.00; Ti -0.87 2.47 -1.36; Ti 0.87 -2.47 -1.36; Al -2.51 0.54 0.04; Al 2.51 -0.54 0.04; Al -1.63 -2.03 0.03; Al 1.63 2.03 0.03; Ti 0.00 0.00 -3.96; Al -2.43 0.65 -2.77; Al 2.43 -0.65 -2.77; Al 1.51 2.02 -2.75; Al -1.51 -2.02 -2.75"}}, {"site_under_the_outermost_atoms_Å": 4.2, "the_guest_lies": "in the site", "formation_energy_eV": {"rev-vdW-DF2": -0.76, "RPBE": -0.22, "BEEF-vdW": -0.48, "r²SCAN+rVV10": -0.51, "range": "0.54 eV, 110% of their mean size", "signs": "agree"}, "in_rev-vdW-DF2": {"move_off_the_site_Å": 0.02, "height_over_the_clean_face's_outermost_atoms_Å": -4.17, "nearest_neighbours_Å": {"Ti": [2.58, 2.59, 2.65, 2.65], "Al": [2.88, 2.88, 2.89, 2.89, 2.93, 2.93, 2.93, 2.93]}, "bader_charge_e": -1.37, "largest_move_of_a_film_atom_Å": 0.27, "it_and_its_neighbours_Å": "As 0.00 0.00 -4.17; Ti 0.00 0.00 -6.75; Ti 0.00 0.00 -1.58; Ti -0.89 2.50 -4.16; Ti 0.89 -2.50 -4.16; Al -1.51 -2.03 -5.55; Al 1.51 2.03 -5.55; Al -2.44 0.65 -5.57; Al 2.44 -0.65 -5.57; Al 1.52 2.05 -2.74; Al -1.52 -2.05 -2.74; Al -2.46 0.66 -2.72; Al 2.46 -0.66 -2.72"}}], "run_times": ["rev-vdW-DF2 single points on a crystal at several volumes in VASP, 2 runs (2 atoms): 267 to 539 s each on 16 vCPUs (AMD EPYC, Intel Xeon).", "RPBE single points on a crystal at several volumes in VASP, 2 runs (2 atoms): 44 to 63 s each on 16 vCPUs (AMD EPYC).", "BEEF-vdW single points on a crystal at several volumes in VASP, 2 runs (2 atoms): 256 to 542 s each on 16 vCPUs (AMD EPYC, Intel Xeon).", "r²SCAN+rVV10 single points on a crystal at several volumes in VASP, 2 runs (2 atoms): 143 to 160 s each on 16 vCPUs (AMD EPYC).", "a search with the learned potential PET-MAD, 3 runs (54 atoms): 35 to 58 s each on 16 vCPUs (AMD EPYC, Intel Xeon).", "rev-vdW-DF2 relaxation of a slab in VASP, with the learned potential PET-MAD choosing the steps, 4 runs (54 atoms): 562 to 999 s each on 16 vCPUs (AMD EPYC, Intel Xeon).", "rev-vdW-DF2 single point on a slab in VASP, with Bader's charges by critic2, 3 runs (54 atoms): 454 to 651 s each on 16 vCPUs (AMD EPYC).", "RPBE, BEEF-vdW and r²SCAN+rVV10 single points on a slab in VASP, 3 runs (54 atoms): 1,636 to 2,424 s each on 16 vCPUs (AMD EPYC, Intel Xeon).", "rev-vdW-DF2 test for spin in VASP, 3 runs (54 atoms): 1,271 to 1,442 s each on 16 vCPUs (AMD EPYC, Intel Xeon).", "rev-vdW-DF2 relaxation of a molecule, and its single points in four functionals, in VASP, 2 runs (2 to 4 atoms): 132 to 254 s each on 16 vCPUs (AMD EPYC)."]}